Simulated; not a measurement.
{"formula": "CaCuSF", "space_group": "P4/nmm", "property": "doping limits", "method": {"name": "r²SCAN supercells of the charged native defects, at one k-point, corrected for their size, and set against HSE06's band edges", "program": "VASP 6.6.1, with our DFT code for the band edges and the permittivity, and pydefect 0.10.1 for the correction", "known_error": "Where two crystals' limits differed by 0.75 eV or more, the one with the lower value had reached the higher measured carrier density in 26 of 26 p-type pairs, mostly against three oxides, and 36 of 47 n-type ones, and in wide gaps the limits can be too hopeful by 0.7 eV or more."}, "notes": ["The limits are from vacancies of Ca, Cu, S and F; interstitial Ca, Cu, S and F; the antisites F on S, F on Ca, F on Cu, S on Ca, S on Cu, Ca on F, Ca on S, Ca on Cu, Cu on F, Cu on S, S on F and Cu on Ca. Net charges are in brackets, with any spin. With its electrons paired, each is taken at its usual charges, or, if it has none, at growing charges of both signs, up to one that is too great for it, and beyond 4 only as far as its ions' full charges lead. Unpaired electrons are tried where one of those states has a level for them. A listed state needn't be the defect's stable one anywhere in the gap, and at a high charge may include carriers that the host traps beside it. The supercell has 64 atoms, and its images lie 10.7 Å apart. There, at one mean-value k-point, away from Γ, VASP relaxed 104 defect structures with PBEsol, and then, with r²SCAN, each defect's best at each charge that it held. A relaxation stops, often at its first step in the second functional, once it is predicted to gain under 4 meV more in the first or 8 meV in the second, and that gain is counted. One that runs out of steps may have up to 50 meV left. The size correction (after Kumagai and Oba) uses a static permittivity of 12.2 to 14.8 by axis.", "A limit is the Fermi level at which the first of these native defects costs nothing, and says nothing of whether a dopant dissolves or is shallow. The growth may be as rich in F as the element is at 0 K, and isn't limited by the hot gas.", "The remaining notes are on the crystal's structure and ground state.", "r²SCAN puts Cu's and Ag's filled d levels too high, so such a compound's gap is typically 0.6 to 1.1 eV too narrow, and can close."], "values": {"host_band_gap_eV": 2.9, "p_type_limit_above_valence_band_eV": null, "n_type_limit_below_conduction_band_eV": 1.93, "growth_for_these_limits": "the only one that competing phases leave"}, "structure": {"origin_choice": 2, "cell": {"a": 3.784, "c": 8.382}, "sites": [["Ca", "2c", 0.25, 0.25, 0.3402], ["Cu", "2a", 0.75, 0.25, 0], ["S", "2c", 0.25, 0.25, 0.8247], ["F", "2b", 0.75, 0.25, 0.5]], "relaxed_in": "r²SCAN", "starting_structure": "a calculated one, made by putting other elements into a structure from the Materials Project or the Crystallography Open Database and relaxing it with the learned potential PET-OMat"}, "ground_state": {"method": "r²SCAN", "program": "our DFT code", "energy_above_hull_meV_per_atom": 3, "magnetic_order": "none"}, "notes_on_the_results": {"notes": ["Aligned by the mean electrostatic potential, HSE06's valence-band top lies 0.68 eV below r²SCAN's, and its conduction-band bottom 0.11 eV above r²SCAN's, whose gap is 2.11 eV with the supercell's settings. HSE06 can make a gap this wide too narrow, and both limits too hopeful. In our tests the limits were up to 0.7 eV too hopeful in main-group oxides and nitrides, and the gaps fell shortest in salts, while those of titanates and a tantalate were about right. The chemical potentials are bounded by the crystal's competing phases, calculated in our DFT code with r²SCAN at 0 K. Any lower form of its own formula is ignored. These energies put the crystal 3 meV per atom above its competing phases of other formulas, which is within the functional's error, so it is taken as level with them, which narrows the chemical potentials' range or fixes them.", "p-type limit: not settled, since a calculation gave no energy for interstitial F (+), which might pin first. The structures that did settle put it at −0.48 eV or more, counted from the valence-band top into the gap. Only with the Fermi level at that value would the F vacancy (+) cost nothing. This is with chemical potentials, counted from the elements at 0 K, of −4.25 eV for Ca, 0.00 eV for Cu, −0.67 eV for S and −4.24 eV for F, in equilibrium with elemental Cu, solid CaF₂ from the Materials Project, solid CaS from the Materials Project and solid Cu₃S₂ (structure by analogy). The limit depends on how stable solid Cu₃S₂ really is, for which only a predicted structure was used.", "In that growth, with the Fermi level at the valence-band top, the formation energies, in the order in which the donors would pin it, are 0.48 eV for the F vacancy (+), 1.23 eV for the S vacancy (2+), 2.10 eV for Cu on F (2+), 1.27 eV for F on S (+), 1.61 eV for interstitial Cu (+), 6.66 eV for Ca on S (4+), 5.00 eV for Ca on F (3+), 1.81 eV for Cu on S (+), 5.80 eV for Ca on S (3+, spin 1/2), 2.20 eV for Ca on Cu (+), 2.35 eV for the S vacancy (+, spin 1/2), 4.83 eV for interstitial Ca (2+), 5.23 eV for Ca on S (2+), 6.95 eV for Ca on F (2+, spin 1/2), 3.91 eV for S on Cu (+), 3.93 eV for Cu on F (+, spin 1/2), 7.05 eV for Ca on S (+, spin 1/2), 7.51 eV for interstitial Ca (+, spin 1/2) and 9.32 eV for Ca on F (+). Where a defect costs more at a greater charge, by these energies it never takes that charge with the Fermi level in the gap. Around the F vacancy (+), its 4 nearest Ca (at first 2.32 Å away) move about 0.15 Å outwards, and its 4 nearest F (at first 2.68 Å away) move about 0.15 Å inwards.", "n-type limit: 1.93 eV, counted from the conduction-band bottom into the gap. With the Fermi level there, the Cu vacancy (−) costs nothing. This is in the same growth.", "In that growth, with the Fermi level at the conduction-band bottom, the formation energies, in the order in which the acceptors would pin it, are −1.93 eV for the Cu vacancy (−), −2.65 eV for the Ca vacancy (2−), −0.82 eV for F on Cu (2−), −0.90 eV for F on Ca (3−), −1.01 eV for S on Ca (4−), −0.19 eV for Cu on Ca (−), −0.30 eV for S on Ca (3−, spin 1/2), −0.13 eV for S on Ca (2−), −0.03 eV for Cu on Ca (2−, spin 1/2), 1.18 eV for interstitial S (2−), 0.80 eV for interstitial F (−), 1.95 eV for the S vacancy (2−), 4.04 eV for Cu on S (4−, spin 1/2), 3.37 eV for Cu on S (3−, spin 1), 1.13 eV for S on F (−), 3.11 eV for Cu on S (2−, spin 1/2), 2.09 eV for the S vacancy (−, spin 1/2), 2.40 eV for S on Ca (−, spin 1/2), 2.65 eV for interstitial S (−, spin 1/2), 5.90 eV for Cu on F (2−), 3.01 eV for the F vacancy (−), 3.13 eV for Cu on S (−), 9.01 eV for Ca on S (2−), 9.01 eV for Ca on S (−, spin 1/2) and 10.14 eV for Ca on F (−). Where a defect costs more at a greater charge, by these energies it never takes that charge with the Fermi level in the gap. For Ca on F (3−) there is only a rough estimate from PBEsol, by which it would pin the Fermi level later. Around the Cu vacancy (−), its 4 nearest S (at first 2.40 Å away) move about 0.05 Å outwards, and its 4 nearest Cu (at first 2.68 Å away) move about 0.1 Å inwards.", "F on Ca (+), F on Cu (2+), F on Cu (+), S on Ca (2+), S on Ca (+), S on Cu (3+), S on Cu (2+), Cu on F (4+), Cu on F (3+), Cu on S (3+), Cu on S (2+) and F on Ca (−) are left out, since each doesn't hold that charge here, and takes electrons from the valence band or from distant atoms. F on Cu (4−), F on Cu (3−), Ca on S (4−), Ca on S (3−), Cu on F (4−), Cu on F (−) and Cu on F (3−) are left out, since each doesn't hold that charge here, and gives electrons to the conduction band or to distant atoms. Whether a defect holds a charge was tested only in PBEsol or r²SCAN, so a state that is left out might be held with the Fermi level between r²SCAN's band edge and HSE06's. A hole or an electron in a wide orbital that is made of a band's own states is taken to move with that band's edge from r²SCAN to HSE06. The formation energies above include that change, which is 0.68 eV for the S vacancy (+, spin 1/2), 0.11 eV for interstitial Ca (+, spin 1/2), 1.35 eV for S on Cu (+), 1.35 eV for Ca on S (4+), 0.68 eV for Ca on S (3+, spin 1/2), 0.22 eV for the F vacancy (−) and 0.68 eV for S on Ca (−, spin 1/2)."]}, "run_times": {"this_property": ["Our DFT code, r²SCAN single point (8 atoms, 72 k-points): 7 s on 4 vCPUs (AMD EPYC).", "Our DFT code, HSE06 single point (8 atoms, 72 k-points): 14 s on 16 vCPUs (AMD EPYC).", "Our DFT code, r²SCAN single point with band energies (8 atoms, 144 k-points, bands at 4 k-points): 9 s on 4 vCPUs (AMD EPYC).", "Our DFT code, r²SCAN DFPT Γ-point phonons, permittivity and Born charges with their ground state (8 atoms, 128 k-points, further k-points of its own for the field's response): 27 s on 16 vCPUs (AMD EPYC).", "pydefect, finite-size charge corrections, 148 runs: 1 to 4 s each on 4 vCPUs, summing to 4.1 min.", "Its runs, timed or not, include those on the perfect crystal, and any on an element, but not those behind its hull of competing phases."]}}